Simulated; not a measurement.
{"formula": "LaCu3Au2", "space_group": "P6/mmm", "property": "relaxed structure and formation energy", "method": {"name": "r²SCAN", "program": "our DFT code", "known_error": "On alloys and other crystals with few anions or none in our tests, it missed measured formation enthalpies by 0.05 eV per atom and volumes by 1.5% on average. Its competing phases and elements may have used any of our builds. Put on one zero, their energies agreed within 0.13 meV per atom in nine of ten, but about one magnetic run in fifty ended in another state."}, "notes": ["A learned potential took the relaxation's first steps, and DFT finished it. No distortion of lower symmetry was looked for, except any that an order of spins or orbitals brings, so the crystal may be unstable against one.", "The values with spin–orbit coupling rest on a further run, with no atom moved. All the others leave it out. In our tests on six compounds, our DFT code and VASP differed by 0.01 eV per atom on average in the coupling's effect on the formation energy.", "The hull is built from a list of measured and predicted phases of these elements, in the same method. Most of those were relaxed by a learned potential and then loosely by DFT, which in a few left the potential's cell as it was.", "In our tests the cohesive energies of 22 transition metals missed by 0.4 eV per atom on average, and a compound carries its elements' errors in proportion.", "The states at the Fermi level are averaged over about 0.1 eV.", "The formation energy is relative to double hcp La, fcc Cu and fcc Au.", "Our list of phases has no other structure of this formula, so none was compared."], "structure": {"cell": {"a": 5.372, "c": 4.297}, "sites": [["La", "1a", 0, 0, 0], ["Cu", "3g", 0.5, 0, 0.5], ["Au", "2c", "1/3", "2/3", 0]], "relaxed_in": "r²SCAN", "before_relaxation": {"source": "a calculated one from the Alexandria database", "space_group": "P6/mmm", "cell": {"a": 5.413, "c": 4.351}, "sites": [["La", "1a", 0, 0, 0], ["Cu", "3g", 0.5, 0, 0.5], ["Au", "2c", "1/3", "2/3", 0]]}}, "values": {"formation_energy_eV_per_atom": -0.358, "energy_above_hull_meV_per_atom": 84, "cohesive_energy_eV_per_atom": 4.1, "band_gap_eV": 0.0, "states_at_fermi_level_per_eV_per_atom": 0.5, "unenhanced_sommerfeld_coefficient_mJ_per_K2_per_mol_of_atoms": 1.18, "density_g_per_cm3": 11.19, "volume_Å3_per_atom": 17.9, "magnetic_order": "none", "formation_energy_with_spin_orbit_eV_per_atom": -0.375, "band_gap_with_spin_orbit_eV": 0.0, "states_at_fermi_level_with_spin_orbit_per_eV_per_atom": 0.5, "dimensions_of_bonding": 3, "is_polar": false, "nearest_neighbours_Å": {"Cu–Au": 2.65, "La–Au": 3.1}, "neighbours": {"La": "6 Au at 3.10 Å and 12 Cu at 3.44 Å", "Cu": "4 Au at 2.65 Å, 4 Cu at 2.69 Å and 4 La at 3.44 Å [icosahedron]", "Au": "6 Cu at 2.65 Å, 3 La at 3.10 Å and 3 Au at 3.10 Å"}, "lowest_mixture_of_other_formulas": [{"formula": "LaAu2", "space_group": "P6/mmm", "share_of_atoms": 0.5, "formation_energy_eV_per_atom": -0.885, "structure_is_by_analogy": true}, {"formula": "Cu", "share_of_atoms": 0.5}], "energy_above_that_mixture_meV_per_atom": 84}, "notes_on_the_results": {"notes": ["No lower state came from starting with parallel or opposed spins."]}, "run_times": {"relaxation_and_ground_state": ["The learned potential PET-MAD, first guess at the structure, which DFT may not use (6 atoms): 15 s on 4 vCPUs (AMD EPYC).", "Our DFT code, r²SCAN single point, 10 runs: from 7 s (6 atoms, 392 k-points, light settings) to 36 s (12 atoms, 192 k-points, spin-polarised, light settings) on 4 vCPUs (AMD EPYC), summing to 2.7 min.", "Our DFT code, r²SCAN relaxation (6 atoms, 441 k-points, 5 steps): 21 s on 4 vCPUs (AMD EPYC).", "Our DFT code, r²SCAN relaxation (6 atoms, 972 k-points, 5 steps): 10 s on 16 vCPUs (AMD EPYC).", "Our DFT code, r²SCAN single point with band energies (6 atoms, 576 k-points, bands at 166 k-points): 23 s on 4 vCPUs (AMD EPYC).", "Our DFT code, r²SCAN single point with density of states (6 atoms, 252 k-points, 2,016-point k-mesh for the density of states): 12 s on 4 vCPUs (AMD EPYC).", "Our DFT code, r²SCAN+SOC single point with density of states (6 atoms, 252 k-points, 2,016-point k-mesh for the density of states): 16 s on 16 vCPUs (AMD EPYC).", "Together these used 22 vCPU-minutes."]}}